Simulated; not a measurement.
{"formula": "KLiBaH4", "space_group": "Cmcm", "property": "effective masses", "method": {"name": "r²SCAN without spin–orbit coupling or phonons, as the bare bands' conductivity masses, averaged over each edge's carriers at 300 K", "program": "The DFT code and BoltzTraP2 26.3.1", "known_error": "In our tests against HSE06 with spin–orbit coupling, r²SCAN's mean masses were 8% off for the electrons of 12 semiconductors and 13% off for the holes of nine, which were mostly too light."}, "notes": ["A carrier's mass is the harmonic mean over directions.", "The distance to the next band is the least at one k-point, among the states within 0.1 eV of the edge.", "Values are capped at 50 mₑ. A heavier mass is only rough, and the interpolation's noise can make it far too light.", "Coordinates of k are in the reciprocal axes of the conventional cell.", "The remaining notes are on the crystal's structure and ground state.", "The gap in r²SCAN is typically 20 to 30% too narrow, by our tests."], "structure": {"cell": {"a": 5.65, "b": 14.051, "c": 5.612}, "sites": [["K", "4c", 0, 0.1085, 0.25], ["Li", "4c", 0, 0.7593, 0.25], ["Ba", "4c", 0, 0.3772, 0.25], ["H", "4c", 0, 0.575, 0.25], ["H", "4c", 0, 0.9057, 0.25], ["H", "8d", 0.25, 0.25, 0]], "relaxed_in": "r²SCAN", "starting_structure": "a calculated one from the Alexandria database"}, "values": {"electron_mass_mₑ": 0.63, "electron_masses_by_direction_mₑ": {"along c": 0.56, "along a": 0.61, "along b": 0.74}, "electron_density_of_states_mass_mₑ": 1.6, "effective_density_of_conduction_states_at_300_K_per_cm3": 5e+19, "conduction_bottom_at": "near k = (0.45, 0, 0.44)", "distance_to_the_next_conduction_band_eV": 0.0, "hole_mass_mₑ": 1.2, "hole_masses_by_direction_mₑ": {"along c": 0.79, "along a": 0.81, "along b": "over 50"}, "hole_density_of_states_mass_mₑ": 2.2, "effective_density_of_valence_states_at_300_K_per_cm3": 8.1e+19, "valence_top_at": "Γ", "distance_to_the_next_valence_band_eV": 0.63}, "ground_state": {"method": "r²SCAN", "program": "dft", "energy_above_hull_meV_per_atom": 34, "magnetic_order": "none"}, "notes_on_the_results": {"notes": ["Holes, whose edge lies at Γ: 0.79 mₑ along c, 0.81 along a and 68 along b, with a harmonic mean of 1.19. Their density-of-states mass, with all bands and valleys, is 2.18 mₑ. At the edge's own wavevector, the next band lies 0.73 eV lower. Among the states within 0.1 eV of the edge, that vertical distance falls to about 0.63 eV."]}, "run_times": {"this_property": ["r²SCAN single point with band energies (14 atoms, 48 k-points, bands at 58 k-points): 12 s on 4 vCPUs (Intel Xeon).", "r²SCAN single point with band energies, 5 runs (14 atoms, 48 k-points): from 4 s (bands at 250 k-points) to 11 s (bands at 320 k-points) on 16 vCPUs, summing to 40 s.", "BoltzTraP2, band interpolation and Boltzmann transport (14 atoms, 3 bands, 677 irreducible k-points): 17 s on 4 vCPUs (AMD EPYC).", "Together these used 13 vCPU-minutes."]}}